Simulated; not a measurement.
{"step": "CH3NH* → CH3* + NH*", "face": "Ni(111)", "about": "Part of a network of reactions for the thermal atomic layer deposition of Ni on itself. The slab was cut from the crystal at rev-vdW-DF2's lattice (a = 3.497 Å), and is 6.1 Å thick, with its lowest 50% of atoms held. It's a magnet in rev-vdW-DF2, with up to 0.7 μB on an atom, and the learned potentials that proposed its structures take no spin. In rev-vdW-DF2's tests of this slab with Cl, CO and an adatom, a finer k-mesh than the energies' moved an energy of adsorption by up to 0.01 eV (0.8%), a wider cell (where the site was the same) by 0.007 eV (0.4%), and more held layers by 0.01 eV (0.6%), where the percentages are of those energies' mean size. r²SCAN+rVV10 makes the clean slab a stronger magnet than rev-vdW-DF2 does (0.81 μB an atom against 0.65), and can stand apart on it: counted from CH₄ and H₂, it puts a C atom 0.48 eV higher, against at most 0.13 on the pure metals without spin.", "method": "Plane-wave PAW DFT in our DFT code. rev-vdW-DF2 made the structures and vibrations, from starts that learned potentials proposed, and r²SCAN+rVV10, optB88-vdW and RPBE are single points on those structures. optB88-vdW is close kin to rev-vdW-DF2, so their agreement shows little, and RPBE has no dispersion, so it binds large fragments too weakly. A star marks what is adsorbed. Each fragment is alone in its cell on a clean face, where a film that grows is crowded and rough. Energies are electronic, with no zero-point energy unless they say so. The slab is Ni64, with its lowest 32 atoms held, in a cell of 0.85 nm² by 22.5 Å, with a dipole correction. Its k-mesh is 2×2 shifted for structures and 3×3 shifted for energies, which are extrapolated from a Gaussian smearing of 0.2 eV. Each energy had a search for lower electronic states. rev-vdW-DF2's also tested for a magnet, and the other methods have spin only where it found one. Wavenumbers are with the slab held still, so by the reduced mass the stretch of a bond to one of its atoms is too low, by up to about half where that atom is much the lighter. Reactants and products are each at their lowest found, and apart, from runs that aren't among those timed here. Atoms count as bonded within 1.22 times the sum of their covalent radii plus 0.1 Å, and hollows of different stacking aren't told apart.", "search": "The learned potential PET-MAD began 18 scans and 40 guesses with the bonds half made, and refined the lowest, which it also tried at 24 other places. Another learned potential climbed from 32 copies of the lowest tops. DFT tried 3 of the lowest paths, and a lower one may exist. Moves between sites and conformers are taken to be faster than the step. One calculator jumped between all these structures, which is the likely cause of any warning on its trajectory's energy.", "known_errors": ["Against 15 barriers of small molecules on Ru, Rh, Ir and NiAl, derived from measurements (three are those of functionals that match molecular beams, one of them RPBE), the mean absolute error was 0.41 eV (46% of the mean size) in rev-vdW-DF2, 0.50 (55%) in r²SCAN+rVV10, 0.35 (39%) in optB88-vdW and 0.16 (18%) in RPBE. On average rev-vdW-DF2 put the 7 from the gas 0.56 eV (77%) too low, the 5 splittings on the surface 0.29 eV (31%) too low and the 3 recombinations 0.28 eV (22%) too high. In rev-vdW-DF2, 29 differences between them of over 0.2 eV (0.87 on average) were 58% off, and 86% had the right sign. So rev-vdW-DF2 missed our pass mark (0.2 eV and 25%, with differences under 50% off and 85% right in sign). RPBE met it. Trends between faces are barely tested. No measured case had a halogen, a precursor or a large ligand, or was on Mo or a silicide.", "A random 162 steps were searched again on PET-MAD alone, about three times as hard and from another seed. In rev-vdW-DF2 its top was over 0.1 eV lower (about 14% of a typical barrier) in 24, and that much higher in 11. Only 10 of the lower ones were converged saddles that lead to the products, and those were at most 0.5 eV lower.", "As a test of the program alone, VASP made r²SCAN+rVV10 single points on the same structures for 1099 steps of smaller fragments without spin. Its barriers differed from our DFT code's by a mean 0.004 eV (0.6% of their mean size), and by at most 0.03."], "outcome": "The top is a saddle that was converged on DFT's forces, with a negative curvature along its mode. DFT relaxations from its two sides gave the structures before and after it. Those could stop at 0.05 eV/Å, so either may be a shelf and no true minimum.", "top_above_the_reactants_eV": {"rev-vdW-DF2": 1.15, "r²SCAN+rVV10": 1.26, "optB88-vdW": 1.19, "RPBE": 1.3, "range": "0.15 eV, 12% of their mean size (0.11 eV without RPBE)"}, "reaction_energy_eV": {"rev-vdW-DF2": -0.45, "r²SCAN+rVV10": -0.51, "optB88-vdW": -0.35, "RPBE": -0.18, "range": "0.33 eV, 89% of their mean size (0.16 eV without RPBE)", "signs": "agree"}, "rates": {"about": "By transition-state theory, at kT/h over the highest in free energy of the top and the two sides, with no tunnelling, diffusion or count of equivalent paths. Where two fragments meet, a constant is per site, and is to be multiplied by both coverages. The adsorbate's atoms vibrate harmonically on a rigid slab, with imaginary modes and those under 50 cm⁻¹ raised to that, which understates the entropy of what is loosely bound.", "°C": [200, 300, 400], "forward": {"rev-vdW-DF2_zero_point_change_to_the_top_eV": -0.11, "rev-vdW-DF2_prefactor_over_the_top_at_300_°C_per_s": "5.7e+12", "log10_rate_constant_per_s": {"rev-vdW-DF2": [1.5, 3.6, 5.0], "r²SCAN+rVV10": [0.4, 2.6, 4.2], "optB88-vdW": [1.1, 3.2, 4.7], "RPBE": [0.0, 2.3, 3.9], "range": [1.5, 1.3, 1.1], "range_without_RPBE": [1.1, 1.0, 0.8]}}, "backward": {"rev-vdW-DF2_zero_point_change_to_the_top_eV": 0.05, "rev-vdW-DF2_prefactor_over_the_top_at_300_°C_per_s": "1.8e+13", "log10_rate_constant_per_s": {"rev-vdW-DF2": [-4.4, -1.3, 0.9], "r²SCAN+rVV10": [-6.1, -2.7, -0.3], "optB88-vdW": [-3.7, -0.7, 1.4], "RPBE": [-3.1, -0.2, 1.8], "range": [3.0, 2.5, 2.1], "range_without_RPBE": [2.4, 2.0, 1.7]}}}, "in_rev-vdW-DF2": {"apart": {"CH3NH*": "N to 2 Ni", "CH3*": "C to 3 Ni", "NH*": "N to 3 Ni"}, "along_the_path": {"before": {"eV_against_the_top_on_the_structures_mesh": -1.15, "parting_C1–N5_Å": 1.48, "bonded": "N to 2 Ni"}, "top": {"eV_against_the_top_on_the_structures_mesh": 0.0, "parting_C1–N5_Å": 1.92, "bonded": "C to 1 Ni; N to 3 Ni"}, "after": {"eV_against_the_top_on_the_structures_mesh": -1.25, "parting_C1–N5_Å": 2.89, "bonded": "C to 2 Ni; N to 3 Ni"}}, "at_the_top": {"bonds_to_the_slab_Å": {"C1–Ni(s)": [2.16], "N5–Ni(s)": [1.88, 1.88, 1.9]}, "own_bonds_Å": {"C1–H2": 1.09, "C1–H3": 1.11, "C1–H4": 1.09, "N5–H6": 1.02}, "bader_charge_e": -0.46, "bader_charges_e": {"C1": -0.06, "H2": 0.05, "H3": 0.06, "H4": 0.05, "N5": -0.95, "H6": 0.4}, "work_function_eV": {"clean": 5.33, "with_it": 4.49}, "d_band_centre_of_the_bonded_atoms_when_clean_eV": -1.46, "moment_of_the_cell_μB": {"clean": 41.45, "with_it": 40.64}, "largest_move_of_a_slab_atom_Å": 0.24, "wavenumbers_cm-1": "497i 96 206 260 305 406 459 497 738 848 1043 1151 1363 1386 2846 3033 3116 3374", "structure_Å": "C1 0.00 0.00 2.40; H2 -0.66 0.68 2.94; H3 0.92 0.53 2.08; H4 0.26 -0.92 2.93; N5 -1.36 -0.78 1.29; H6 -1.83 -1.06 2.15; Ni(s) 0.01 0.02 0.23; Ni(s) -1.25 -2.19 0.06; Ni(s) -2.53 0.03 0.06"}}, "run_times": ["a search for a fragment's poses with the learned potential PET-MAD (70 atoms): 134 s on 16 vCPUs (AMD EPYC).", "a search for a step's saddles with the learned potential PET-MAD (70 atoms): 1,155 s on 16 vCPUs (AMD EPYC).", "rev-vdW-DF2 search for a saddle and its ends in our DFT code, with the learned potential PET-MAD choosing the steps (70 atoms): 1,255 s on 16 vCPUs (AMD EPYC).", "rev-vdW-DF2 relaxation of a slab in our DFT code (64 atoms): 78 s on 16 vCPUs (AMD EPYC).", "rev-vdW-DF2 single point on a slab in our DFT code, with a search for lower electronic states, 3 runs (64 to 70 atoms): 145 to 198 s each on 16 vCPUs (AMD EPYC, Intel Xeon).", "r²SCAN+rVV10 single point on a slab in our DFT code, with a search for lower electronic states, 2 runs (64 to 70 atoms): 550 to 713 s each on 16 vCPUs (AMD EPYC, Intel Xeon).", "optB88-vdW single point on a slab in our DFT code, with a search for lower electronic states, 2 runs (64 to 70 atoms): 158 to 453 s each on 16 vCPUs (AMD EPYC, Intel Xeon).", "RPBE single point on a slab in our DFT code, with a search for lower electronic states, 2 runs (64 to 70 atoms): 316 to 376 s each on 16 vCPUs (Intel Xeon).", "searches for saddles and their ends with a learned potential, and not DFT (70 atoms): 18 s on one shared H100.", "rev-vdW-DF2 force constants of an adsorbate by finite differences in our DFT code (70 atoms): 1,773 s on 16 vCPUs (Intel Xeon)."]}